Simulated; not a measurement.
{"material": "AuAl₂ on c-BN(001)", "family": "contacts to nitride semiconductors", "design": {"semiconductor": "c-BN", "face": "(001)", "contact": "AuAl2"}, "name": "AuAl₂ on c-BN(001)", "semiconductor": "c-BN", "semiconductor_face": "(001)", "contact": "AuAl2", "contact_structure": "fluorite type", "contact_space_group": "Fm-3m", "spin": "none, so any magnetic order is left out", "terminating_element": null, "segregated_element": null, "method": "Periodic cells of alternating semiconductor and contact, each with two interfaces and its own orientation of the contact, which takes the strain. The learned potential PET-MAD chose each cell's endings and arrangement. Our DFT code then relaxed all but the semiconductor's middle in r²SCAN (PAW, 480 eV). A barrier joins r²SCAN's Fermi level to the bulk's HSE06 band edges through the electrostatic potential in that middle, with spin–orbit coupling in the valence edge. It and the interface energy are means of the cell's two interfaces. The interface energy is against the bulk semiconductor and the strained contact, whose strain energy is the learned potential's, at the chemical potentials given, which are in the middle of any range that is left free, and against the pure element for any added atoms. That with no reservoir has each cell at the potentials that favour it least, of those that the two crystals allow. A relaxation has settled once its forces are under 0.12 eV/Å and the next step promises under 0.03 eV, or once they are under 0.35 eV/Å and two steps have gained under 0.03 eV.", "check_against_measurements": {"summary": "This method failed its comparison with measurements on such contacts. Against published electron barriers of 13 contacts on GaN and AlN, it was 1.16 eV off (root mean square), though studies of n-type and p-type layers differ by more than that among themselves. Within one study, the difference between two contacts was 1.00 eV off, which is worse than the 0.42 eV of predicting none. AlGaN₂, BN, most compounds and interface energies are unchecked. That comparison came before the search was made to favour stoichiometric faces, and a rerun of most of its cases was still worse than predicting none. The calculated gaps of GaN and AlN are 3.15 and 5.61 eV, against a measured 3.43 (Liu et al., MRS Proceedings) and 6.02 (Physical Review B 82, 075208, 2010). So these values are this method's, and aren't known to be a real contact's.", "properties": {}}, "notes": ["with one cell, the barrier is that of the arrangement found, and another search could give a different one", "every interface is clean and at 0 K; the search lets the outer 3 to 4 Å of each crystal mix, which for a reactive metal can take up most or all of the contact, as that may be only 11 Å thick", "the search is short and can miss the lowest arrangement, and the barriers have no image lowering or band bending", "the k-mesh is shifted to leave out the zone's centre, so states at a band's very edge aren't sampled; a negative barrier means that the Fermi level lies in the band, and its size is rough", "VASP supplied the band edges' small steps from the k-mesh to the true extrema, and the spin–orbit shift", "in choosing the cells, any more or less N than a stoichiometric face has was priced at whichever end of the semiconductor's range of chemical potentials favours it least"], "caution": "Some of these results are doubtful; see the notes after them.", "electron_barrier_eV": 2.45, "hole_barrier_eV": 3.33, "hse06_band_gap_eV": 5.78, "interface_energy_J_per_m2": 2.89, "interface_energy_with_no_reservoir_J_per_m2": 4.22, "values_are": "means over the cells", "cells_without_a_result": 0, "barrier_standard_error_eV": 0.27, "barrier_standard_error_is": "from the 0.27 eV by which such a contact's cells usually scatter", "chemical_potentials_against_the_elements_eV": {"B": -1.32, "N": -1.32, "Au": -0.73, "Al": -0.36}, "cells": [{"contact_face": "(100)", "contact_strains_percent": [-4.9, -4.9], "area_angstrom2": 32.6, "formula": "Al20Au8B45N48", "electron_barrier_eV": 2.45, "hole_barrier_eV": 3.33, "interface_energy_J_per_m2": 2.89, "k_mesh": [6, 6, 1], "largest_force_eV_per_angstrom": 0.282, "relaxation_settled": true, "thickest_mixed_layer_angstrom": 0.0, "contact_atoms": 28, "contact_atoms_over_3.6_angstrom_from_the_semiconductors": 16, "structure_from_the_learned_potential": {"lattice_angstrom": [[2.555, 5.11, 0.0], [-5.11, 2.555, 0.0], [0.991, -0.378, 32.047]], "species": ["Al", "Al", "Al", "Al", "Au", "Au", "Al", "Al", "Al", "Al", "N", "N", "N", "N", "B", "B", "B", "B", "B", "N", "N", "N", "N", "N", "B", "B", "B", "B", "B", "N", "N", "N", "N", "N", "B", "B", "B", "B", "B", "N", "N", "N", "N", "N", "B", "B", "B", "B", "B", "N", "N", "N", "N", "N", "B", "B", "B", "B", "B", "N", "N", "N", "N", "N", "B", "B", "B", "B", "B", "N", "N", "N", "N", "N", "B", "B", "B", "B", "B", "N", "N", "N", "N", "N", "B", "B", "B", "B", "B", "N", "N", "N", "N", "N", "B", "B", "B", "B", "B", "N", "N", "N", "N", "Al", "Al", "Al", "Al", "Au", "Au", "Al", "Al", "Al", "Al", "Au", "Au", "Al", "Al", "Al", "Al", "Au", "Au"], "cartesian_positions_angstrom": [[-1.955, 6.122, -12.911], [0.615, 4.814, -12.892], [-3.228, 3.555, -12.702], [-0.685, 2.258, -12.69], [-1.27, 4.323, -11.234], [-0.077, 0.244, -11.145], [0.718, 4.104, -9.57], [-3.33, 3.962, -9.608], [-1.342, 6.3, -9.523], [-1.076, 1.718, -9.239], [-2.74, 2.467, -8.711], [0.52, 2.49, -8.599], [1.273, 5.208, -8.112], [-1.321, 5.141, -8.079], [-2.172, 2.541, -7.269], [-0.04, 5.139, -7.211], [-0.286, 2.554, -7.213], [-2.306, 5.107, -7.071], [2.265, 5.115, -7.066], [-2.551, 3.839, -6.357], [-2.574, 6.392, -6.332], [0.01, 1.25, -6.333], [-0.008, 3.836, -6.314], [-2.54, 1.294, -6.304], [-3.826, 3.824, -5.438], [-1.243, 6.421, -5.399], [1.237, 3.812, -5.392], [-1.255, 3.844, -5.384], [-1.3, 1.266, -5.375], [-3.835, 5.099, -4.525], [-1.276, 5.125, -4.508], [-3.826, 2.566, -4.522], [-1.274, 2.553, -4.507], [1.27, 5.099, -4.504], [0.0, 5.111, -3.594], [-2.556, 2.556, -3.598], [-2.557, 5.111, -3.607], [0.002, -0.0, -3.607], [0.005, 2.553, -3.599], [0.0, 6.387, -2.71], [-2.555, 3.832, -2.71], [-2.555, 6.387, -2.71], [0.0, 1.278, -2.71], [0.0, 3.832, -2.71], [1.278, 3.832, -1.807], [-1.278, 1.278, -1.807], [-1.278, 3.832, -1.807], [-1.278, 6.387, -1.807], [-3.832, 3.832, -1.807], [1.278, 5.11, -0.903], [-1.278, 2.555, -0.903], [-1.278, 5.11, -0.903], [-3.832, 2.555, -0.903], [-3.832, 5.11, -0.903], [-2.555, 5.11, 0.0], [0.0, 0.0, 0.0], [0.0, 2.555, 0.0], [0.0, 5.11, 0.0], [-2.555, 2.555, 0.0], [-2.555, 6.387, 0.903], [0.0, 1.278, 0.903], [0.0, 3.832, 0.903], [0.0, 6.387, 0.903], [-2.555, 3.832, 0.903], [-1.278, 3.832, 1.807], [-1.278, 6.387, 1.807], [-3.832, 3.832, 1.807], [1.278, 3.832, 1.807], [-1.278, 1.278, 1.807], [-1.278, 5.11, 2.71], [-3.832, 2.555, 2.71], [-3.832, 5.11, 2.71], [1.278, 5.11, 2.71], [-1.278, 2.555, 2.71], [0.004, 2.558, 3.609], [0.0, 5.11, 3.611], [-2.556, 2.55, 3.599], [-2.555, 5.108, 3.603], [-0.0, -0.004, 3.598], [-2.548, 3.825, 4.5], [-2.564, 6.389, 4.509], [-0.01, 6.387, 4.508], [-0.001, 1.272, 4.511], [0.008, 3.834, 4.523], [-3.819, 3.806, 5.382], [-1.29, 1.291, 5.39], [-1.258, 3.788, 5.394], [-1.311, 6.418, 5.398], [1.291, 3.838, 5.432], [-1.276, 2.54, 6.311], [-3.842, 2.568, 6.311], [-3.805, 5.122, 6.328], [-1.281, 5.086, 6.336], [1.278, 5.109, 6.358], [-2.564, 4.822, 7.063], [0.01, 5.36, 7.07], [-2.573, 2.512, 7.211], [0.005, 2.284, 7.209], [0.017, 0.397, 7.268], [-0.009, 6.342, 8.078], [-2.644, 3.823, 8.104], [0.078, 3.086, 8.592], [-2.449, 7.494, 8.714], [-4.256, 4.047, 9.232], [-1.169, 6.335, 9.523], [-1.538, 3.277, 9.56], [1.162, 4.347, 9.598], [-2.784, 5.044, 11.137], [-1.748, 1.296, 11.226], [0.313, 1.878, 12.683], [1.574, 4.446, 12.686], [-2.24, 3.183, 12.877], [-0.993, 5.718, 12.898], [-0.257, 3.785, 14.398], [-4.226, 2.539, 14.399], [-0.968, 5.718, 16.017], [0.309, 1.883, 16.015], [1.589, 4.438, 16.08], [-2.244, 3.164, 15.957], [-1.587, 1.312, 17.64], [-2.901, 5.009, 17.641]]}, "structure_relaxed_in_r2scan": {"lattice_angstrom": [[2.555, 5.11, 0.0], [-5.11, 2.555, 0.0], [0.998, -0.273, 31.76]], "species": ["Al", "Al", "Al", "Al", "Au", "Au", "Al", "Al", "Al", "Al", "N", "N", "N", "N", "B", "B", "B", "B", "B", "N", "N", "N", "N", "N", "B", "B", "B", "B", "B", "N", "N", "N", "N", "N", "B", "B", "B", "B", "B", "N", "N", "N", "N", "N", "B", "B", "B", "B", "B", "N", "N", "N", "N", "N", "B", "B", "B", "B", "B", "N", "N", "N", "N", "N", "B", "B", "B", "B", "B", "N", "N", "N", "N", "N", "B", "B", "B", "B", "B", "N", "N", "N", "N", "N", "B", "B", "B", "B", "B", "N", "N", "N", "N", "N", "B", "B", "B", "B", "B", "N", "N", "N", "N", "Al", "Al", "Al", "Al", "Au", "Au", "Al", "Al", "Al", "Al", "Au", "Au", "Al", "Al", "Al", "Al", "Au", "Au"], "cartesian_positions_angstrom": [[-1.916, 6.051, -12.811], [0.644, 4.729, -12.797], [-3.201, 3.459, -12.691], [-0.642, 2.181, -12.656], [-1.25, 4.203, -11.168], [-0.043, 0.208, -11.115], [0.799, 4.102, -9.585], [-3.344, 3.893, -9.638], [-1.326, 6.249, -9.565], [-1.035, 1.754, -9.254], [-2.736, 2.434, -8.715], [0.593, 2.479, -8.595], [1.276, 5.2, -8.115], [-1.323, 5.139, -8.076], [-2.152, 2.538, -7.281], [-0.041, 5.138, -7.237], [-0.253, 2.552, -7.213], [-2.318, 5.107, -7.1], [2.255, 5.119, -7.081], [-2.546, 3.841, -6.357], [-2.583, 6.396, -6.337], [0.011, 1.248, -6.327], [-0.011, 3.833, -6.317], [-2.537, 1.294, -6.314], [-3.822, 3.819, -5.45], [-1.244, 6.423, -5.423], [1.237, 3.818, -5.41], [-1.264, 3.846, -5.409], [-1.302, 1.272, -5.386], [-3.83, 5.103, -4.528], [-1.278, 5.124, -4.519], [-3.832, 2.56, -4.52], [-1.274, 2.563, -4.506], [1.271, 5.104, -4.501], [-0.006, 5.111, -3.607], [-2.557, 2.558, -3.611], [-2.553, 5.112, -3.619], [-0.0, -0.001, -3.611], [0.006, 2.552, -3.613], [0.0, 6.387, -2.71], [-2.555, 3.832, -2.71], [-2.555, 6.387, -2.71], [0.0, 1.278, -2.71], [0.0, 3.832, -2.71], [1.278, 3.832, -1.807], [-1.278, 1.278, -1.807], [-1.278, 3.832, -1.807], [-1.278, 6.387, -1.807], [-3.832, 3.832, -1.807], [1.278, 5.11, -0.903], [-1.278, 2.555, -0.903], [-1.278, 5.11, -0.903], [-3.832, 2.555, -0.903], [-3.832, 5.11, -0.903], [-2.555, 5.11, 0.0], [0.0, 0.0, 0.0], [0.0, 2.555, 0.0], [0.0, 5.11, 0.0], [-2.555, 2.555, 0.0], [-2.555, 6.387, 0.903], [0.0, 1.278, 0.903], [0.0, 3.832, 0.903], [0.0, 6.387, 0.903], [-2.555, 3.832, 0.903], [-1.278, 3.832, 1.807], [-1.278, 6.387, 1.807], [-3.832, 3.832, 1.807], [1.278, 3.832, 1.807], [-1.278, 1.278, 1.807], [-1.278, 5.11, 2.71], [-3.832, 2.555, 2.71], [-3.832, 5.11, 2.71], [1.278, 5.11, 2.71], [-1.278, 2.555, 2.71], [0.002, 2.556, 3.612], [-0.002, 5.111, 3.617], [-2.555, 2.551, 3.605], [-2.554, 5.111, 3.61], [-0.004, -0.004, 3.608], [-2.547, 3.828, 4.499], [-2.56, 6.388, 4.525], [-0.01, 6.388, 4.519], [-0.0, 1.276, 4.508], [0.008, 3.833, 4.526], [-3.822, 3.809, 5.386], [-1.285, 1.292, 5.411], [-1.262, 3.795, 5.409], [-1.309, 6.42, 5.424], [1.287, 3.844, 5.451], [-1.279, 2.548, 6.317], [-3.85, 2.575, 6.309], [-3.808, 5.122, 6.326], [-1.292, 5.081, 6.339], [1.271, 5.117, 6.358], [-2.569, 4.806, 7.084], [0.0, 5.338, 7.1], [-2.587, 2.508, 7.236], [0.001, 2.293, 7.214], [0.018, 0.398, 7.283], [-0.037, 6.335, 8.073], [-2.65, 3.826, 8.117], [0.079, 3.137, 8.597], [-2.438, 7.479, 8.715], [-4.306, 4.067, 9.253], [-1.142, 6.333, 9.564], [-1.549, 3.332, 9.585], [1.225, 4.296, 9.644], [-2.76, 5.049, 11.112], [-1.649, 1.285, 11.165], [0.372, 1.895, 12.66], [1.634, 4.446, 12.693], [-2.172, 3.193, 12.792], [-0.938, 5.713, 12.81], [-0.24, 3.799, 14.328], [-4.111, 2.548, 14.3], [-0.917, 5.728, 15.883], [0.381, 1.884, 15.878], [1.664, 4.455, 15.889], [-2.188, 3.182, 15.875], [-1.534, 1.283, 17.438], [-2.845, 5.072, 17.456]]}}], "notes_on_the_results": {"notes": ["in cell 1 the two interfaces together hold much more N than the semiconductor's formula gives, as the search could add and remove atoms; a real contact with less N to draw on could have another barrier", "the search could add or remove atoms at the chemical potentials given, as if from a reservoir, and the interface energy includes what that gained; had the two crystals been their only source, with pure elements left over, the same cells would give 4.22 J/m², or less if those elements reacted in turn"]}, "run_times": ["structure search with the learned potential PET-MAD (121 atoms): 1,038 s on 16 vCPUs (AMD EPYC).", "r²SCAN relaxation in our DFT code (121 atoms): 137 s on 16 vCPUs (Intel Xeon).", "r²SCAN single point in our DFT code (121 atoms): 502 s on 16 vCPUs (Intel Xeon)."]}